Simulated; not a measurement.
{"formula": "GdAu2", "space_group": "I4/mmm", "property": "relaxed structure and formation energy", "method": {"name": "r²SCAN", "program": "dft", "known_error": "On alloys and other crystals with few anions or none in our tests, it missed measured formation enthalpies by 0.05 eV per atom and volumes by 1.5% on average. Its competing phases and elements may have used one too. Put on one zero, their energies agreed within 0.13 meV per atom in nine of ten, but about one magnetic run in fifty ended in another state."}, "notes": ["A learned potential took the relaxation's first steps, and DFT finished it. No distortion of lower symmetry was looked for, except any that an order of spins or orbitals brings, so the crystal may be unstable against one.", "The values with spin–orbit coupling rest on a further run, with no atom moved and the spins started along c. All the others leave it out.", "The hull is built from a list of measured and predicted phases of these elements, in the same method. Most of those were relaxed by a learned potential and then loosely by DFT, which in a few left the potential's cell as it was.", "In our tests the cohesive energies of 22 transition metals missed by 0.4 eV per atom on average, and a compound carries its elements' errors in proportion.", "The states at the Fermi level are averaged over about 0.1 eV.", "The formation energy is relative to ferromagnetic hcp Gd and fcc Au.", "r²SCAN can choose the wrong magnetic order in a metal."], "values": {"formation_energy_eV_per_atom": -0.852, "energy_above_hull_meV_per_atom": 0, "cohesive_energy_eV_per_atom": 4.47, "band_gap_eV": 0.0, "states_at_fermi_level_per_eV_per_atom": 0.4, "unenhanced_sommerfeld_coefficient_mJ_per_K2_per_mol_of_atoms": 0.94, "density_g_per_cm3": 14.24, "volume_Å3_per_atom": 21.42, "magnetic_order": "antiferromagnetic", "kind_of_order_is_decided_in_this_method": true, "net_moment_μB_per_formula_unit": 0.0, "formation_energy_with_spin_orbit_eV_per_atom": -0.858, "band_gap_with_spin_orbit_eV": 0.0, "states_at_fermi_level_with_spin_orbit_per_eV_per_atom": 0.39, "dimensions_of_bonding": 3, "is_polar": false, "nearest_neighbours_Å": {"Au–Au": 3.01, "Gd–Au": 3.03}, "neighbours": {"Gd": "10 Au (2 at 3.03 and 8 at 3.06 Å) and 4 Gd at 3.76 Å", "Au": "5 Au (1 at 3.01 and 4 at 3.07 Å) and 5 Gd (1 at 3.03 and 4 at 3.06 Å)"}, "lowest_mixture_of_other_formulas": [{"formula": "GdAu3", "space_group": "Pmmn", "share_of_atoms": 0.533, "formation_energy_eV_per_atom": -0.717, "structure_is_by_analogy": true}, {"formula": "Gd3Au4", "space_group": "R-3", "share_of_atoms": 0.467, "formation_energy_eV_per_atom": -0.867, "structure_is_by_analogy": true}], "energy_above_that_mixture_meV_per_atom": -65}, "structure": {"cell": {"a": 3.763, "c": 9.075}, "sites": [["Gd", "2a", 0, 0, 0], ["Au", "4e", 0, 0, 0.3343]], "relaxed_in": "r²SCAN", "before_relaxation": {"source": "a calculated one from the Materials Project", "space_group": "I4/mmm", "cell": {"a": 3.764, "c": 9.084}, "sites": [["Gd", "2a", 0, 0, 0], ["Au", "4e", 0, 0, 0.3341]]}}, "measured": ["The measured magnetic order is antiferromagnetic, k = (5/6, 1/2, 1/2), by neutron diffraction, at low temperature (quoted by Devishvili, thesis, 2010).", "The measured Néel temperature is 50 K (quoted by Devishvili, thesis, 2010).", "A real order can be non-collinear, or repeat over a longer distance than any of the few arrangements that are calculated."], "notes_on_the_results": {"notes": ["Learned potentials relaxed some other structures of this formula and put them higher, and DFT didn't calculate them, so one may still be lower. The nearest are in space groups Imma and Cmmm, and are estimated to lie about 45 and 50 meV per atom higher.", "The relaxed crystal is itself among the listed phases, one from the Materials Project, and the Materials Project or the COD lists a sample in its space group."]}, "run_times": {"relaxation_and_ground_state": ["r²SCAN single point, 7 runs (spin-polarised): from 4 s (3 atoms, 147 k-points) to 31 s (6 atoms, 1,944 k-points) on 4 vCPUs, summing to 2.0 min.", "r²SCAN relaxation, 2 runs (3 atoms, spin-polarised, 5 steps): 8 s (576 k-points) and 22 s (3,888 k-points) on 4 vCPUs (AMD EPYC 9R45).", "r²SCAN relaxation (6 atoms, 1,944 k-points, spin-polarised, 4 steps): 4 s on one H100 GPU.", "r²SCAN single point with band energies (6 atoms, 1,944 k-points, bands at 293 k-points, spin-polarised): 59 s on 4 vCPUs (Intel Xeon 6975P-C).", "r²SCAN single point with density of states (6 atoms, 180 k-points, 1,440-point k-mesh for the density of states, spin-polarised): 19 s on 4 vCPUs (AMD EPYC 9R45).", "r²SCAN+SOC single point with density of states (6 atoms, 180 k-points, 1,440-point k-mesh for the density of states): 13 s on one H100 GPU.", "Together these used 15 vCPU-minutes and 18 s of an H100."]}}